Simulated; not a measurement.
{"formula": "C16H16N4O6S2", "space_group": "P-1", "property": "relaxed structure and formation energy", "method": {"name": "r²SCAN+rVV10", "program": "dft", "known_error": "On molecular and organic crystals with hydrogen in our tests, none with a Hubbard U, it put 14 formation energies 0.1 eV per atom below their measured enthalpies, and made volumes 5% too small, on average. Its competing phases and elements may have used any of our builds. Put on one zero, their energies agreed within 0.13 meV per atom in nine of ten, but about one magnetic run in fifty ended in another state."}, "notes": ["The hull is built from a list of measured and predicted phases of these elements, in the same method. Most of those were relaxed by a learned potential and then loosely by DFT, which in a few left the potential's cell as it was.", "The formation energy leaves out zero-point energy, which matters with so much hydrogen, and in our tests those of compounds rich in N–H bonds lay 0.06 to 0.19 eV per atom below their measured enthalpies.", "The cohesive energy is relative to free atoms, and not to free molecules.", "An organic compound can lie far above the hull and still keep, since its bonds change only over high barriers.", "The groups are judged by their atoms' distances, and leave out bonds to metals.", "A label such as C1 counts that element's sites, in the structure's order.", "The formation energy is relative to graphite, H₂ molecules, O₂ molecules, N₂ molecules and orthorhombic S₈.", "Our list of phases has no other structure of this formula, so none was compared.", "In a crystal of molecules, the gap in r²SCAN+rVV10 was typically 35 to 45% narrower than by G₀W₀ in our tests."], "structure": {"cell": {"a": 6.59, "b": 6.541, "c": 10.116, "alpha": 96.3, "beta": 102.64, "gamma": 95.17}, "sites": [["C", "2i", 0.0224, 0.2998, 0.1198], ["C", "2i", 0.0529, 0.5344, 0.9501], ["C", "2i", 0.1895, 0.2063, 0.0916], ["C", "2i", 0.2258, 0.4355, 0.9251], ["C", "2i", 0.2916, 0.2752, 0.9936], ["C", "2i", 0.3964, 0.6976, 0.3109], ["C", "2i", 0.4008, 0.2191, 0.6382], ["C", "2i", 0.4567, 0.7344, 0.5361], ["H", "2i", 0.1647, 0.5959, 0.4159], ["H", "2i", 0.2432, 0.0801, 0.1456], ["H", "2i", 0.2293, 0.1375, 0.428], ["H", "2i", 0.3077, 0.4897, 0.8517], ["H", "2i", 0.3063, 0.6566, 0.2074], ["H", "2i", 0.2792, 0.1713, 0.6881], ["H", "2i", 0.4238, 0.2003, 0.9741], ["H", "2i", 0.4346, 0.7344, 0.6388], ["O", "2i", 0.0208, 0.0484, 0.3022], ["O", "2i", 0.0611, 0.601, 0.6436], ["O", "2i", 0.3142, 0.8485, 0.8093], ["N", "2i", 0.3114, 0.6703, 0.4215], ["N", "2i", 0.3682, 0.1974, 0.4985], ["S", "2i", 0.0935, 0.7822, 0.7489]], "relaxed_in": "r²SCAN+rVV10", "before_relaxation": {"source": "a measured one from the Crystallography Open Database", "space_group": "P-1", "cell": {"a": 6.676, "b": 6.796, "c": 10.251, "alpha": 93.66, "beta": 103.3, "gamma": 96.77}, "sites": [["C", "2i", 0.0159, 0.3055, 0.1224], ["C", "2i", 0.0517, 0.5313, 0.9496], ["C", "2i", 0.1727, 0.2099, 0.0945], ["C", "2i", 0.2149, 0.4288, 0.9246], ["C", "2i", 0.2724, 0.2723, 0.9945], ["C", "2i", 0.3828, 0.7055, 0.3171], ["C", "2i", 0.4179, 0.2151, 0.6423], ["C", "2i", 0.4647, 0.7331, 0.5352], ["H", "2i", 0.1897, 0.625, 0.4311], ["H", "2i", 0.2134, 0.1032, 0.1418], ["H", "2i", 0.251, 0.1512, 0.4542], ["H", "2i", 0.2835, 0.4691, 0.8595], ["H", "2i", 0.3061, 0.6767, 0.2285], ["H", "2i", 0.3291, 0.1782, 0.697], ["H", "2i", 0.3784, 0.2063, 0.9759], ["H", "2i", 0.457, 0.7273, 0.6243], ["O", "2i", 0.0136, 0.0674, 0.3108], ["O", "2i", 0.06, 0.5983, 0.6461], ["O", "2i", 0.3155, 0.8366, 0.8026], ["N", "2i", 0.3136, 0.6749, 0.4297], ["N", "2i", 0.3701, 0.1987, 0.5056], ["S", "2i", 0.097, 0.7721, 0.7445]]}}, "values": {"formation_energy_eV_per_atom": -0.312, "energy_above_hull_meV_per_atom": 206, "cohesive_energy_eV_per_atom": 4.93, "band_gap_eV": 3.06, "gap_is_direct": false, "least_direct_gap_eV": 3.22, "density_g_per_cm3": 1.68, "volume_Å3_per_atom": 9.55, "magnetic_order": "none", "covalent_groups_of_non_metals_per_formula_unit": {"C10H6O6S2": 1, "C3H5N2": 2}, "dimensions_of_bonding": 0, "is_polar": false, "nearest_neighbours_Å": {"H–N": 1.03, "C–H": 1.08, "C–C": 1.36, "O–S": 1.45}, "neighbours": {"C1": "2 C at 1.37 and 1.43 Å (121° apart) and 1 S at 1.78 Å", "C2": "3 C (1 at 1.42 and 2 at 1.43 Å)", "C3, C4 and C5": "1 H at 1.08 Å and 2 C at 1.37 to 1.42 Å (C–C–C 120 to 121°)", "C6 and C7": "1 H at 1.08 Å, 1 C at 1.36 Å and 1 N at 1.37 to 1.38 Å (C–C–N 107°)", "C8": "1 H at 1.08 Å and 2 N at 1.33 Å (N–C–N 108°)", "H1": "1 N at 1.03 Å, facing 1 O at 1.82 Å (N–H···O 158°)", "H2, H4, H5, H6, H7 and H8": "1 C at 1.08 Å", "H3": "1 N at 1.04 Å, facing 1 O at 1.67 Å (N–H···O 174°)", "O1, O2 and O3": "1 S at 1.45 to 1.47 Å", "N1 and N2": "1 H at 1.03 to 1.04 Å and 2 C at 1.33 to 1.38 Å (C–N–C 109 to 110°)", "S": "3 O (1 at 1.45 and 2 at 1.47 Å) and 1 C at 1.78 Å"}, "lowest_mixture_of_other_formulas": [{"formula": "(NH4)2SO4", "space_group": "Pna2_1", "share_of_atoms": 0.511, "formation_energy_eV_per_atom": -0.92, "structure_is_from": "the Materials Project"}, {"formula": "C", "share_of_atoms": 0.364}, {"formula": "(NH4)2S", "space_group": "Fm-3m", "share_of_atoms": 0.125, "formation_energy_eV_per_atom": -0.377, "structure_is_from": "OQMD"}], "energy_above_that_mixture_meV_per_atom": 206}, "measured": ["Measured at an unlisted temperature: a = 6.676 Å, b = 6.796 Å, c = 10.251 Å, α = 93.66°, β = 103.30° and γ = 96.77° (Wei, Acta Crystallographica E, 2012; COD 2234506). The relaxed volume is 6.1% smaller. In the measured cell, the relaxed fractional coordinates put every atom but H within 0.17 Å of its measured place, and every H within 0.33 Å. A measured place of H is often rough, above all where it was found with X-rays, which hardly see H and put it too near the atom that it is bonded to.", "Measured: volume 10.17 Å³/atom (293 K, diffraction)."], "notes_on_the_results": {"notes": ["DFT reaches this structure both by itself and after a learned potential has taken the relaxation's first steps. No distortion of lower symmetry was looked for, except any that an order of spins or orbitals brings, so the crystal may be unstable against one.", "Its volume ends 6% smaller than in the measured structure from which it began. The calculation leaves out thermal and zero-point expansion.", "The strongest bonds, judged by their lengths, form separate C₁₀H₆O₆S₂ and C₃H₅N₂ groups, and the shortest contact between those is H–O at 1.67 Å. Between atoms other than H it is O–N at 2.70 Å.", "No moments survive from a start with parallel spins.", "The band gap is indirect, from Γ to the zone-boundary point k = (0.5, −0.5, 0). The least direct gap lies at the zone-boundary point k = (0, 0.5, −0.5). Here k is in the reciprocal axes of the conventional cell."]}, "run_times": {"relaxation_and_ground_state": ["The learned potential PET-MAD, first guess at the structure, which DFT may not use (44 atoms): 23 s on 4 vCPUs (AMD EPYC).", "r²SCAN+rVV10 single point, 2 runs (44 atoms, 24 k-points, spin-polarised): 10 to 13 s each on 16 vCPUs (AMD EPYC).", "r²SCAN+rVV10 relaxation, 5 runs (44 atoms): from 10 s (24 k-points, 2 steps) to 27 s (24 k-points, 14 steps) on 16 vCPUs (AMD EPYC), summing to 90 s.", "r²SCAN+rVV10 single point with band energies, 2 runs (44 atoms, 24 k-points): 15 s (bands at 75 k-points) and 17 s (bands at 107 k-points) on 16 vCPUs (AMD EPYC).", "Together these used 40 vCPU-minutes."]}}